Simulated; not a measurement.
{"formula": "MgMnTe2", "space_group": "P-4m2", "property": "lattice thermal conductivity", "of": {"temperature_K": 600}, "method": {"name": "the phonons' Boltzmann equation with three-phonon, four-phonon and isotope scattering but none by spins, and wave-like tunnelling between branches, on forces from r²SCAN+rVV10", "program": "The DFT code, phono3py 4.13 and FourPhonon 1.3, with our own scripts for the force constants", "known_error": "In our tests near 300 K, some in PBEsol, crystals that were too anharmonic for this method or had imaginary modes came out at 0.3 to 4 times the measured value."}, "notes": ["The crystal is taken as perfectly ordered, and any mixing of its elements on one kind of site, as in a solid solution, would usually lower the conductivity, and greatly if their masses differ widely.", "The forces are those of the antiferromagnetic state that was calculated, at 0 K. Heat that the spins carry is left out, and so is their scattering of phonons. That scattering would lower the lattice's part, above all where the spins are disordered. In our test at 300 K, MnF₂, MnO and MnTe, and NiO and Fe₂O₃ with a U, came out at 0.7 to 1.4 times their measured conductivities, but Cr₂O₃ at 3.4 times.", "Wavevectors q are in the reciprocal axes of the conventional cell.", "The values leave out spin–orbit coupling.", "The remaining notes are on the crystal's structure and ground state.", "Without a U, the gap in r²SCAN+rVV10 of a compound with moments on an open d shell can be several times too narrow.", "With spin–orbit coupling a gap in r²SCAN+rVV10 is usually too narrow, so it needn't be nearer the real one than the gap without.", "r²SCAN+rVV10 can choose the wrong magnetic order, or give one to a crystal that really has none."], "caution": "Some of these results are doubtful; see the notes after them.", "structure": {"cell": {"a": 4.495, "c": 6.363}, "sites": [["Mg", "1a", 0, 0, 0], ["Mn", "1c", 0.5, 0.5, 0.5], ["Te", "2g", 0, 0.5, 0.2576]], "relaxed_in": "r²SCAN+rVV10", "starting_structure": "a calculated one from the Materials Project"}, "values": {"conductivity_W_per_m_K": null}, "ground_state": {"method": "r²SCAN+rVV10", "program": "dft", "energy_above_hull_meV_per_atom": 19, "magnetic_order": "antiferromagnetic"}, "notes_on_the_results": {"notes": ["The conductivity isn't settled, since in displacements as large as thermal motion's at 600 K the cubic forces are 32.6% of the harmonic ones, and we trust force constants of the lattice at rest only up to 30%. Its phonons' widths are on average 3.3% of their frequencies. The fitted force constants give no imaginary phonon.", "The solution itself came to 3.91 W/(m K), as a mean over directions. That and the figures below may be far off, and count as no values. In our tests, crystals that were too anharmonic mostly came out at 0.4 to 0.9 times their measured conductivities, but CuI at 4 times. The force constants were fitted to the forces in 90 randomly displaced supercells, with Born charges found by perturbation theory with PBEsol+U, on the crystal as relaxed in that, with a U of 3.9 eV on Mn.", "By direction, the solution came to 3.86 W/(m K) in the plane of a and b, and 4.02 along c.", "The heat capacity is 1.27 MJ/(m³ K). In displacements as large as classical thermal motion's, the cubic forces are 33% of the harmonic ones. The strongest bonds set that figure, which says little of a loosely held atom. Over all the modes, most of which carry little heat, the phonons' widths are on average 3.3% of their frequencies, and would be 0.9% without four-phonon scattering. Four-phonon collisions make 45% of the scattering of those that carry the heat.", "Half of the heat is carried by phonons below 27 cm⁻¹, and nine tenths below 63, in a spectrum that reaches 291 and whose widest gap runs from 126 to 181. Half is carried by free paths of over 90 nm, in modes that hold 0.83% of the heat capacity. Half is carried by phonons that are faster than 1.9 km/s, and half by those that live longer than 42 ps. These medians follow whichever modes still carry the heat, so more scattering can raise them.", "By frequency, in steps of 10 cm⁻¹ from zero, the shares of the heat are 6, 21, 28, 18, 9, 7, 4, 2 and 2%, with 4% above 90. By branch, counted from the lowest at each wavevector, the first 6 carry 24, 30, 30, 5, 7 and 1%, and the other 6 together 1%.", "These are the 8 modes with the largest shares of the heat on this mesh of 3,757 wavevectors, each with its number of equivalent wavevectors, its frequency, speed and lifetime, and their joint share: branch 3 at q = (1/17, 0, 1/13), ×8, 23 cm⁻¹, 3.9 km/s, 140 ps, 5.7%; branch 3 at q = (1/17, 0, 0), ×4, 16 cm⁻¹, 3.6 km/s, 180 ps, 4.0%; branch 3 at q = (1/17, 1/17, 1/13), ×8, 27 cm⁻¹, 3.5 km/s, 100 ps, 3.2%; branch 3 at q = (1/17, 1/17, 0), ×4, 21 cm⁻¹, 3.4 km/s, 110 ps, 1.9%; branch 3 at q = (0, 0, 1/13), ×2, 14 cm⁻¹, 3.4 km/s, 190 ps, 1.7%; branch 2 at q = (1/17, 0, 1/13), ×8, 10 cm⁻¹, 1.7 km/s, 200 ps, 1.6%; branch 3 at q = (2/17, 1/17, 1/13), ×16, 38 cm⁻¹, 3.5 km/s, 28 ps, 1.4%; branch 2 at q = (1/17, 0, 0), ×4, 10 cm⁻¹, 2.2 km/s, 160 ps, 1.4%. The modes nearest Γ also stand for the longer waves that the mesh misses, so their shares, and those of the lowest frequencies, depend on the mesh. The four-phonon rates are sampled at random, so the lifetime and share of a mode that is scattered mostly that way can be far off.", "It would be 108% higher without four-phonon scattering, 1% higher with one isotope of each element, and the same by relaxation times. The rise without four-phonon scattering is more than those collisions' share suggests, partly since it rests on modes with little other scattering, which are sampled coarsely. Tunnelling between modes gives 2% of it, or 0.07 W/(m K), which is left out of the shares of the heat above. Our own correction for the longest sound waves, which phono3py's mesh samples poorly, gives 10% of the conductivity. In grains of 100 nm, whose walls scatter every phonon, it is 2.14 W/(m K), or 55% as much. That includes 0.08 W/(m K) of tunnelling, which was calculated again with the walls' scattering added to the modes' widths. Of the heat in those grains, tunnelling aside, half is carried below 38 cm⁻¹ and nine tenths below 82, and the lowest three branches carry 74%. With tunnelling, the conductivity within such a grain is 2.17 W/(m K) along a, 2.17 along b and 2.08 along c.", "By the fitted force constants, the lowest optical mode at Γ is 51 cm⁻¹, moving the atoms mostly perpendicular to c, with 75% of its kinetic energy on Te and 15% on Mn; and the lowest mode of the waves that double the cell, at R, is 36 cm⁻¹, moving the atoms mostly perpendicular to c, with 69% of its kinetic energy on Te and 31% on Mn. Under 40 cm⁻¹ the fit can be off by tens of cm⁻¹, and can hide a weak instability. A mode can be low because its atoms are heavy, so these shares needn't show which atom is held most loosely.", "A separate calculation of its harmonic spectrum, by frozen waves, found no imaginary mode at its own wavevectors."]}, "run_times": {"this_property": ["Drawing of randomly displaced supercells: 1 s on 4 vCPUs (Intel Xeon).", "r²SCAN+rVV10 single point, 17 runs (spin-polarised): from 3 s (40 atoms, 6 k-points) to 4 s (32 atoms, 12 k-points) on one H100 GPU, summing to 61 s.", "r²SCAN+rVV10 single point, 44 runs (spin-polarised): from 8 s (24 atoms, 9 k-points) to 72 s (40 atoms, 6 k-points) on 16 vCPUs, summing to 15 min.", "r²SCAN+rVV10 single point, 33 runs (spin-polarised): from 22 s (24 atoms, 9 k-points) to 3.1 min (32 atoms, 12 k-points) on 4 vCPUs, summing to 36 min.", "PBEsol+U single point, 2 runs (8 atoms, spin-polarised): 5 s (32 k-points) and 8 s (147 k-points) on 4 vCPUs.", "PBEsol+U relaxation (8 atoms, 32 k-points, spin-polarised, 5 steps): 11 s on 4 vCPUs (AMD EPYC 9R45).", "PBEsol+U single point with band energies, 2 runs (8 atoms, 147 k-points, spin-polarised): 15 s (bands at 3 k-points) and 29 s (bands at 39 k-points) on 4 vCPUs (Intel Xeon 6975P-C).", "PBEsol+U DFPT permittivity and Born charges with their ground state (8 atoms, 75 k-points, 144-point k-mesh for the field's response in a reduced basis, 1,440-point k-mesh for the sum of the electric susceptibility, spin-polarised): 3.2 min on one H100 GPU.", "phono3py and FourPhonon, phonon Boltzmann transport with three-phonon scattering and randomly sampled four-phonon processes, after a fit of force constants to given forces (4 atoms, 3,757 three-phonon q-points): 2.1 min on 16 vCPUs (AMD EPYC).", "Together these used 6.9 vCPU-hours and 4.2 min of an H100."]}}